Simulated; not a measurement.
{"formula": "Ca3UO6", "space_group": "R-3", "property": "phonon spectrum", "method": {"name": "harmonic phonons by finite displacements in r²SCAN", "program": "The DFT code for the forces and phonopy 4.13 for the interpolation, with our own scripts for the force constants and sums", "known_error": "In our tests of r²SCAN on insulators without moments, the highest optical frequency at Γ, without any longitudinal shift, was typically 1.3% from the measured one (91 crystals) and the entropy at 298 K 1.2% (62), with nine in ten within about 6 and 4%, but one soft polar mode was 30% too low."}, "notes": ["The force constants are from frozen waves at 4 distinct wavevectors, on a superlattice that is at least 13 Å across.", "The LO–TO splitting is from Born charges and ε∞ found by perturbation theory with r²SCAN.", "The sums over the modes are given whether or not the crystal survives to each temperature, and leave out anharmonicity and thermal expansion.", "An instability between the calculated wavevectors could be missed, as could a weak one to a uniform strain.", "The Debye temperature is that of a Debye spectrum with the same mean frequency, and can lie far from the usual one, which rests on the sound waves.", "The dispersion's lines are in the reciprocal axes of the conventional cell, and run from Γ up to the wave that doubles the primitive cell. A point with * is interpolated, which is least sure for the lowest branches, and can make a real mode imaginary. At ζ = 0 the longitudinal modes have their shift for that direction.", "Wavevectors q are in the reciprocal axes of the conventional cell.", "The vibrations are calculated without spin–orbit coupling, which can shift them with such heavy atoms.", "The remaining notes are on the crystal's structure and ground state.", "Where empty 5f levels set the gap, that in r²SCAN can be far narrower than a hybrid functional's, and we haven't tested it against measurement.", "With spin–orbit coupling a gap in r²SCAN is usually too narrow, so it needn't be nearer the real one than the gap without."], "values": {"has_imaginary_modes": false, "highest_frequency_cm-1": 733, "optical_frequencies_at_gamma_cm-1": [96, 99, 99, 150, 150, 170, 170, 191, 195, 204, 204, 208, 209, 223, 223, 233, 233, 236, 243, 243, 247, 257, 257, 270, 285, 285, 287, 287, 289, 296, 297, 313, 313, 327, 327, 336, 340, 340, 350, 368, 387, 387, 393, 393, 408, 470, 470, 508, 508, 508, 539, 549, 549, 557, 557, 713, 728], "frequencies_at_zone_boundary_cm-1": {"q = (1/2, 0, 1/2)": [62, 66, 70, 76, 112, 112, 152, 156, 170, 170, 180, 186, 195, 196, 197, 206, 211, 217, 229, 233, 235, 239, 244, 252, 256, 267, 270, 275, 279, 282, 297, 298, 300, 303, 308, 310, 333, 338, 339, 343, 353, 364, 368, 376, 385, 388, 412, 414, 464, 469, 498, 510, 515, 539, 539, 549, 635, 648, 715, 730], "q = (0, 1/2, 1)": [73, 81, 86, 87, 123, 127, 128, 136, 163, 175, 180, 183, 191, 194, 209, 212, 215, 219, 225, 230, 231, 240, 255, 257, 261, 263, 269, 270, 279, 282, 285, 288, 298, 302, 307, 314, 331, 333, 336, 345, 360, 367, 368, 379, 379, 382, 391, 399, 442, 464, 503, 520, 535, 542, 551, 558, 635, 647, 716, 732], "q = (0, 0, 3/2)": [93, 95, 95, 96, 96, 104, 146, 146, 146, 146, 161, 191, 202, 202, 212, 212, 229, 233, 235, 242, 242, 246, 246, 253, 253, 261, 264, 264, 278, 289, 289, 291, 294, 294, 315, 317, 332, 332, 335, 335, 344, 351, 372, 372, 374, 374, 388, 403, 448, 448, 461, 461, 568, 600, 600, 603, 603, 615, 718, 733]}, "dispersion_cm-1": {"(ζ, 0, 0)": {"ζ = 0": [0, 0, 0, 96, 99, 100, 150, 151, 170, 170, 191, 195, 204, 204, 208, 209, 223, 228, 233, 233, 236, 243, 247, 256, 257, 257, 270, 285, 285, 287, 289, 289, 296, 297, 313, 314, 327, 336, 340, 340, 350, 358, 368, 387, 387, 393, 408, 410, 470, 470, 508, 508, 539, 543, 549, 557, 557, 675, 713, 728], "ζ = 3/4*": [74, 79, 83, 89, 109, 116, 145, 147, 153, 167, 180, 182, 188, 198, 202, 209, 217, 223, 229, 233, 234, 242, 253, 256, 263, 264, 267, 274, 277, 282, 290, 295, 299, 300, 307, 309, 332, 335, 336, 339, 352, 367, 372, 375, 379, 388, 392, 405, 453, 459, 477, 485, 536, 553, 575, 579, 631, 638, 716, 732], "ζ = 3/2": [73, 81, 86, 87, 123, 127, 128, 136, 163, 175, 180, 183, 191, 194, 209, 212, 215, 219, 225, 230, 231, 240, 255, 257, 261, 263, 269, 270, 279, 282, 285, 288, 298, 302, 307, 314, 331, 333, 336, 345, 360, 367, 368, 379, 379, 382, 391, 399, 442, 464, 503, 520, 535, 542, 551, 558, 635, 647, 716, 732]}, "(ζ, ζ, 0)": {"ζ = 0": [0, 0, 0, 96, 99, 100, 150, 151, 170, 170, 191, 195, 204, 204, 208, 209, 223, 228, 233, 233, 236, 243, 247, 256, 257, 257, 270, 285, 285, 287, 289, 289, 296, 297, 313, 314, 327, 336, 340, 340, 350, 358, 368, 387, 387, 393, 408, 410, 470, 470, 508, 508, 539, 543, 549, 557, 557, 675, 713, 728], "ζ = 1/3*": [64, 68, 83, 92, 112, 115, 136, 152, 160, 174, 181, 188, 191, 196, 201, 209, 215, 219, 224, 229, 235, 246, 254, 257, 261, 264, 269, 272, 273, 286, 287, 293, 298, 302, 305, 315, 329, 334, 338, 347, 356, 366, 371, 377, 381, 388, 394, 406, 455, 461, 500, 516, 525, 540, 545, 568, 622, 655, 716, 730], "ζ = 1/2": [73, 81, 86, 87, 123, 127, 128, 136, 163, 175, 180, 183, 191, 194, 209, 212, 215, 219, 225, 230, 231, 240, 255, 257, 261, 263, 269, 270, 279, 282, 285, 288, 298, 302, 307, 314, 331, 333, 336, 345, 360, 367, 368, 379, 379, 382, 391, 399, 442, 464, 503, 520, 535, 542, 551, 558, 635, 647, 716, 732]}, "(0, 0, ζ)": {"ζ = 0": [0, 0, 0, 96, 99, 99, 150, 150, 170, 170, 191, 195, 204, 204, 209, 213, 223, 223, 233, 233, 236, 243, 243, 251, 257, 257, 270, 285, 285, 287, 287, 289, 296, 313, 313, 317, 327, 327, 340, 340, 350, 365, 368, 387, 387, 393, 393, 418, 470, 470, 508, 508, 514, 549, 549, 557, 557, 679, 713, 728], "ζ = 3/4*": [58, 58, 86, 96, 105, 105, 152, 152, 170, 170, 175, 181, 181, 191, 196, 214, 214, 227, 227, 235, 238, 246, 246, 257, 258, 258, 269, 282, 282, 288, 288, 292, 301, 301, 306, 313, 327, 327, 341, 341, 347, 371, 375, 375, 383, 393, 393, 414, 459, 459, 483, 483, 525, 549, 549, 605, 605, 652, 714, 733], "ζ = 3/2": [93, 95, 95, 96, 96, 104, 146, 146, 146, 146, 161, 191, 202, 202, 212, 212, 229, 233, 235, 242, 242, 246, 246, 253, 253, 261, 264, 264, 278, 289, 289, 291, 294, 294, 315, 317, 332, 332, 335, 335, 344, 351, 372, 372, 374, 374, 388, 403, 448, 448, 461, 461, 568, 600, 600, 603, 603, 615, 718, 733]}}, "density_of_states": {"bin_width_cm-1": 40, "percent_of_modes": [0, 3, 6, 4, 9, 12, 13, 12, 8, 9, 2, 4, 3, 4, 2, 2, 1, 2, 2]}, "mean_frequency_cm-1": 314, "mean_frequency_by_element_cm-1": {"Ca": 231, "U": 168, "O": 380}, "debye_temperature_of_the_mean_frequency_K": 602, "widest_gap_cm-1": 34, "branch_groups": [{"branches": 36, "range_cm-1": [0, 318], "kinetic_energy_percent": {"Ca": 47, "O": 39, "U": 14}}, {"branches": 12, "range_cm-1": [326, 419], "kinetic_energy_percent": {"O": 88}}, {"branches": 10, "range_cm-1": [442, 679], "kinetic_energy_percent": {"O": 92}}, {"branches": 1, "range_cm-1": [713, 718], "kinetic_energy_percent": {"O": 98}}, {"branches": 1, "range_cm-1": [728, 733], "kinetic_energy_percent": {"O": 98}}], "zero_point_energy_meV_per_atom": 58.4, "vibrational_free_energy_meV_per_atom": {"50 K": 58, "100 K": 57, "200 K": 48, "298 K": 30, "600 K": -61, "1000 K": -239}, "vibrational_entropy_J_per_K_mol_atoms": {"50 K": 1.1, "100 K": 4.6, "200 K": 13.3, "298 K": 20.7, "600 K": 36.2, "1000 K": 48.5}, "isochoric_heat_capacity_J_per_K_mol_atoms": {"50 K": 2.5, "100 K": 8.3, "200 K": 16.6, "298 K": 20.3, "600 K": 23.6, "1000 K": 24.4}, "isochoric_specific_heat_at_298_K_J_per_g_K": 0.446, "mean_on_site_force_constant_N_per_m": {"Ca": 141, "U": 684, "O": 158}, "rms_displacement_along_one_axis_at_298_K_Å": {"Ca": 0.079, "U": 0.062, "O": 0.089}, "rms_displacement_along_one_axis_at_0_K_Å": {"Ca": 0.046, "U": 0.026, "O": 0.059}, "rms_displacement_by_axis_at_298_K_Å": {"Ca": {"c": 0.082, "perpendicular to c": 0.077}, "U": {"c": 0.064, "perpendicular to c": 0.061}, "O": {"c": 0.093, "perpendicular to c": 0.087}}}, "structure": {"cell": {"a": 9.623, "c": 11.394}, "sites": [["Ca", "18f", 0.0385, 0.2673, 0.2109], ["U", "3a", 0, 0, 0], ["U", "3b", 0, 0, 0.5], ["O", "18f", 0.0261, 0.181, 0.8862], ["O", "18f", 0.0296, 0.1994, 0.4057]], "relaxed_in": "r²SCAN", "starting_structure": "a calculated one from the Materials Project"}, "ground_state": {"method": "r²SCAN", "program": "dft", "energy_above_hull_meV_per_atom": 0, "magnetic_order": "none"}, "notes_on_the_results": {"notes": ["The optical frequencies at Γ are without the shift of the longitudinal modes, which takes none above the highest.", "The zone's boundary is listed only where a wave doubles the cell. The softest mode there has 59% of its kinetic energy on U, 24% on Ca and 17% on O."]}, "run_times": {"this_property": ["r²SCAN single point (20 atoms, 4×4×4 k-mesh): 18 s on 4 vCPUs (AMD EPYC).", "r²SCAN single point, 95 runs: from 11 s (20 atoms, 4×4×4 k-mesh) to 35 s (40 atoms, 32 k-points) on 16 vCPUs (AMD EPYC), summing to 38 min.", "r²SCAN DFPT permittivity and Born charges with their ground state (20 atoms, 54 k-points, 96-point k-mesh for the field's response in a reduced basis): 3.1 min on 16 vCPUs (AMD EPYC).", "phonopy, phonon spectrum and thermal properties from given force constants (20 atoms): 7 s on 4 vCPUs (Intel Xeon).", "phonopy, phonon density of states from given force constants (20 atoms): 2 s on 4 vCPUs (Intel Xeon).", "phonopy, phonon dispersion from given force constants (20 atoms): 2 s on 4 vCPUs (Intel Xeon).", "Together these used 11 vCPU-hours."]}}